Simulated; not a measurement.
{"series": "Hf(cyclo[CCHCHCHCH])*, on the clean faces of conductors", "what_changes": "the face", "about": "These values are gathered from the members' own records, and the series may have further members that aren't given here. A pair of members is compared in the methods that have both. The methods disagree on it if two put it in opposite orders, each by more than any stated margin, and it's otherwise too close to tell if one is within that margin. Signs are counted likewise. A percentage is null where the mean size is within the margin. Agreement between methods doesn't show that they're right.", "quantities": [{"quantity": "the energy of Hf(solid) + 5 CH4(g) → Hf(cyclo[CCHCHCHCH])* + 8 H2(g), in eV", "methods_and_checks": ["Plane-wave PAW DFT. rev-vdW-DF2 made the structures and vibrations, from starts that learned potentials proposed, and r²SCAN+rVV10, optB88-vdW and RPBE are single points on those structures. optB88-vdW is close kin to rev-vdW-DF2, so their agreement shows little, and RPBE has no dispersion, so it binds large fragments too weakly. A star marks what is adsorbed. Each fragment is alone in its cell on a clean face, where a film that grows is crowded and rough. Energies are electronic, with no zero-point energy unless they say so. Against 9 binding energies of H, O and small molecules on Ru, Rh and Ir, derived from measurements, the mean absolute error was 0.33 eV (29% of the mean size) in rev-vdW-DF2, 0.49 (43%) in r²SCAN+rVV10, 0.33 (29%) in optB88-vdW and 0.29 (25%) in RPBE. In rev-vdW-DF2, all of them were too strong. RPBE's error is mostly that of NH₃ and two alkanes, which it binds too weakly or not at all. In rev-vdW-DF2, 7 differences between them of over 0.2 eV (0.61 on average) were 25% off, and 100% had the right sign. So rev-vdW-DF2 missed our pass mark (0.2 eV and 25%, with differences under 50% off and 85% right in sign). Trends between faces are barely tested. No measured case had a halogen, a precursor or a large ligand, or was on Mo or a compound. In all 26 whole reactions that were checked against tabulated enthalpies (of metal halides, carbonyls and RuO₄), all four methods put the way from the gaseous precursor to the film too far uphill, by a mean 1.6 to 1.9 eV a molecule (47% to 57% of the mean size). Their spread doesn't show this error, and how it's shared among the steps is unknown."], "members": [{"member": "HfN(100)", "rev-vdW-DF2": 5.54, "r²SCAN+rVV10": 5.89, "optB88-vdW": 5.34, "RPBE": 6.85}, {"member": "HfSi(210)", "rev-vdW-DF2": 4.94, "r²SCAN+rVV10": 5.64, "optB88-vdW": 5.03, "RPBE": 6.56}], "agreement": {"margin": 0.05, "all methods but RPBE": {"on_each_member's_sign": {"agree": 2, "disagree": 0}, "on_each_pair's_order": {"agree": 1, "disagree": 0}}, "all methods": {"on_each_member's_sign": {"agree": 2, "disagree": 0}, "on_each_pair's_order": {"agree": 1, "disagree": 0}}, "r²SCAN+rVV10 against rev-vdW-DF2": {"on_each_member's_sign": {"agree": 2, "disagree": 0}, "on_each_pair's_order": {"agree": 1, "disagree": 0}, "mean_difference": 0.525, "mean_absolute_difference_as_percent_of_the_mean_size": 10.0, "mean_absolute_difference_in_changes_between_members_as_percent_of_their_mean_size": 58.3}, "optB88-vdW against rev-vdW-DF2": {"on_each_member's_sign": {"agree": 2, "disagree": 0}, "on_each_pair's_order": {"agree": 1, "disagree": 0}, "mean_difference": -0.055, "mean_absolute_difference_as_percent_of_the_mean_size": 2.8, "mean_absolute_difference_in_changes_between_members_as_percent_of_their_mean_size": 48.3}, "RPBE against rev-vdW-DF2": {"on_each_member's_sign": {"agree": 2, "disagree": 0}, "on_each_pair's_order": {"agree": 1, "disagree": 0}, "mean_difference": 1.46, "mean_absolute_difference_as_percent_of_the_mean_size": 28.0, "mean_absolute_difference_in_changes_between_members_as_percent_of_their_mean_size": 51.7}}}]}